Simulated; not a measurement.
{"what": "the O 1s and Si 2p XPS lines at a defect", "defect": "a dangling bond on Si, backed by three Si (a model of the Pb1 centre)", "passivant": "O", "place": "0.7 Å into the Si from interface 2, Si(001) under SiO₂", "stack": "SiO₂ on Si(001)", "series": ["XPS lines: one dangling bond's passivants (at H136, a dangling bond on Si, backed by three Si (a model of the Pb1 centre)) in a stack of SiO₂ on Si(001), by the passivant"], "model": "The clean cell has 258 atoms and is 12.2 × 12.2 Å in the plane. It repeats 18 Å of Si and 12 Å of amorphous SiO₂, with no vacuum. In the plane the Si has r²SCAN's lattice constant (a = 5.444 Å). The film is one small, fully bonded network of about 2.3 g/cm³, which stands in for the glass. The channel's atoms with one, two and three bonds to O number 2, 6 and 2 at interface 1, and 4, 5 and 2 at interface 2. The cell is one of 48 networks that were annealed by switching bonds under a model of springs, with six H atoms on chosen sorts of site. The learned potential PET-MAD relaxed the lowest, and r²SCAN chose among eight for a low energy, a clean gap, a small field in the channel and a usual density. The cell was aged until 47 anneals and pushes with PET-MAD proposed nothing that r²SCAN put 0.01 eV lower. r²SCAN then relaxed its atoms and its period. A real interface has many local structures, and this is only one.", "method": "XPS binding energies by ΔSCF in VASP 6.6.1, with plane waves to 420 eV and PAW potentials, in the screened hybrid HSE06, the meta-GGA r²SCAN and the GGA PBEsol, each self-consistent. A binding energy is the total energy with one core electron taken from one atom, less the ground state's, with the atoms held. The valence electrons relax about the hole. The hole is spherical and has no spin, and the other core electrons are frozen, so there are no multiplets, spin–orbit splittings, satellites or widths. The structures were relaxed beforehand in our DFT code's HSE06. The runs have the one k-point (¼, ¼, ¼). The electron leaves the cell, and the hole's periodic images are removed by this study's own solution of Komsa and Pasquarello's model, with the layers' calculated optical permittivities. That leaves a lone hole at its nearest interface, with the thick layer on each side going on for ever, and with any layer of under 8.5 Å between them as it is. No layer has free carriers. The defect has the lowest form that a search found near its site, from starts that were built by rule or proposed by learned potentials. It's named as it was built, and its bonds show what it became. Only a few of the added and near atoms have a hole. Most near ones were picked for a bond to an added atom or for the largest change of their potential in our DFT code, so they aren't typical. Each charge has the spin that a search for lower electronic states found in our DFT code, and keeps it with the hole. Of the charges that stayed at the defect, those given are up to three that HSE06 has lowest as the Fermi level crosses the gap of Si, with the one at its top, and the neutral one of a bare O vacancy. None under −4 was tried, and those over +4 only for some impurities and added protons. The defect's own images are removed by that model too, with static permittivities, and its cell is lined up with the clean stack at the far atoms. The PAW files are H, O and Si_GW. VASP's warning from BRMIX comes once, as a charged cell's run starts from neutral atoms' densities, and is harmless there. Where mixing didn't settle, a run went on by direct minimisation, and any error from FEXCP is that first try's.", "known_errors": "Against measurements, this study's HSE06 values (r²SCAN's at metals) were off on average by 0.32 eV (28.4%) in 55 shifts of atoms at interfaces or defects (with the right sign in 50 of the 51 of 0.3 eV or more), 0.33 eV (12.1%) in 16 shifts between layers (with the right sign in 16 of the 16 of 0.3 eV or more) and 0.42 eV (42% of a typical shift of 1 eV) in 38 lines counted from another element's or from a metal's Fermi level. Our marks are 25% with nine right signs in ten for each of the first two groups, and 0.5 eV for the third. By those, the first misses. Without GeO₂'s values, whose miss led us to change Ge's PAW file, the first group was 0.29 eV (26.6%) off, and the first misses. 49 more measured values have no calculated one. A measured peak's assignment to a bonding is itself often inferred, and some were measured on another shell, as Ga's and Ge's 3d. Of the shifts in the first two groups, O's 12 were 0.50 eV (32.1%) off; Si's 36 were 0.20 eV (10.8%) off. As a test of the frozen core, HSE06's shifts between gas molecules were set against all-electron ΔSCF in PySCF: O 1s was, on average over 15 shifts, 0.02 eV (1%) off; Si 2p was, on average over 5 shifts, 0.26 eV (12%) too large. In r²SCAN, a cell of twice the area moved six shifts in three clean stacks by up to 0.04 eV (4% of a shift of 1 eV), and a 4 × 4 mesh of k-points by up to 0.01. A shift between two layers includes this model's interface dipole. Its error can only be judged from the band offsets, which have the functional's own error too. In our DFT code's HSE06 its barrier for holes from Si into amorphous SiO₂, as a mean over its interfaces, is 0.74 eV (17%) under the median of 4 laboratories' measurements. Over this study's defects the size checks average 0.02, 0.03 and 0.07 eV at charges 0, ±1 and ±2 (about 9, 3 and 6% of the initial-state changes), though far-reaching forms have none. At ±3 and ±4, where few have one, the correction for the defect's images averages 0.4 eV (25%). No higher charge has one, so those are the least sure. ", "notes": ["With the defect in charge +1, the defect has rebonded, and left the site at which it was built.", "With the defect in charge 0, the defect has rebonded, and left the site at which it was built.", "An unpaired electron splits the lines of the atoms that it lies on, and the values are of the mean.", "No value is given where the hole pulls an empty level under the filled ones, and draws electrons into it, which sudden photoemission need not do. That is so in r²SCAN and PBEsol for O259 in charge +1, Si7 in charge +1 and Si7 in charge 0.", "No value is given where it wasn't run, as r²SCAN's hole had drawn electrons into an empty level. That is so in HSE06 for Si7 in charge +1 and Si7 in charge 0.", "A hole and its periodic images can pull an empty level under the filled ones, and the lowest state then has electrons in that level, which sudden photoemission need not put there. Where that happened or was likely, or the run didn't settle, the value is instead that of the state which direct minimisation reaches from the ground state's orbitals, with no empty bands, of which VASP warns. That is so in r²SCAN and PBEsol for O134 in charge +1."], "conventions": "A shift is positive where the binding energy is higher, and counts from a layer's mean line in the clean stack: O 1s from that of the amorphous SiO₂ and Si 2p from that of the Si. A mean line is that of the layer's regular inner atoms, with their mean initial state and the mean screening of up to three of them. A shift's initial-state part is that of the core's Kohn–Sham level in the ground state, and its final-state part is the rest, which comes from how the hole is screened. Each binding energy is calculated as a difference from the same line in a gas, and put on an absolute scale by the measured O 1s at 539.9 eV in H₂O (as given in Huang, J. Chem. Theory Comput., 20, 7990, 2024) and Si 2p at 107.3 eV in SiH₄ (as given in Ozaki, arXiv:1607.05544, 2016). A shift uses no measured value. The valence edge of Si is its bulk's, at the layer's middle in the clean stack, in each functional's own bands, and a crystal's includes spin–orbit coupling. Its distance from this cell's last filled level is our DFT code's, with r²SCAN's for PBEsol. A measurement from the Fermi level is higher by that level's height over the edge. An IAO charge is an atom's charge in our DFT code's intrinsic atomic orbitals, in HSE06, without the hole. Atoms keep their numbers in the clean stack. A depth counts from the plane that divides two layers, which an interface's own atoms can lie on either side of. Both interfaces are Si(001) under SiO₂. Added atoms follow the last. A change is an atom's binding energy with the defect, less its own in the clean stack. Places in Å count from the defect's centre, with z across the layers.", "mean_lines_of_the_clean_stack": [{"line": "Si 2p", "layer": "Si", "inner_atoms": 90, "of_which_a_hole_counts_in_the_mean": 1, "shift_eV": "the zero", "Si 2p binding energy from the valence edge of Si, eV": {"HSE06": 99.15, "r²SCAN": 99.29, "PBEsol": 99.62}, "standard_deviation_of_their_initial_state_shifts_in_PBEsol_eV": 0.07, "slope_of_the_layer's_initial_state_shifts_along_z_in_PBEsol_eV_per_nm": 0.03, "part of the line that is screening by the other layers, in the continuum model, eV": 0.02}, {"line": "Si 2p", "layer": "amorphous SiO₂", "inner_atoms": 23, "of_which_a_hole_counts_in_the_mean": 3, "shift_eV": {"HSE06": 4.09, "r²SCAN": 4.21, "PBEsol": 3.82}, "Si 2p binding energy from the valence edge of Si, eV": {"HSE06": 103.24, "r²SCAN": 103.5, "PBEsol": 103.43}, "standard_deviation_of_their_initial_state_shifts_in_PBEsol_eV": 0.13, "slope_of_the_layer's_initial_state_shifts_along_z_in_PBEsol_eV_per_nm": 0.11, "part of the line that is screening by the other layers, in the continuum model, eV": -0.22}, {"line": "O 1s", "layer": "amorphous SiO₂", "inner_atoms": 42, "of_which_a_hole_counts_in_the_mean": 3, "shift_eV": "the zero", "O 1s binding energy from the valence edge of Si, eV": {"HSE06": 532.3, "r²SCAN": 532.63, "PBEsol": 532.79}, "standard_deviation_of_their_initial_state_shifts_in_PBEsol_eV": 0.1, "slope_of_the_layer's_initial_state_shifts_along_z_in_PBEsol_eV_per_nm": 0.11, "part of the line that is screening by the other layers, in the continuum model, eV": -0.22}], "the_same_atoms_in_the_clean_stack": [{"atom": "Si7", "place": "0.7 Å into the Si from interface 2", "bonds_angstrom": {"H136": 1.486, "Si17": 2.349, "Si16": 2.367, "Si8": 2.403}, "iao_charge": -0.01, "Si 2p shift, eV": {"HSE06": 0.21, "r²SCAN": 0.23, "PBEsol": 0.16}, "parts_of_PBEsol's_shift_eV": {"initial_state": -0.18, "final_state": 0.34}}, {"atom": "O134", "place": "1.0 Å into the Si from interface 2", "bonds_angstrom": {"Si8": 1.606, "Si19": 1.636}, "bond_angles_degrees": [152], "iao_charge": -0.91, "O 1s shift, eV": {"HSE06": -1.48, "r²SCAN": -1.46, "PBEsol": -1.44}, "parts_of_PBEsol's_shift_eV": {"initial_state": -0.13, "final_state": -1.31}}], "with_the_defect": [{"charge": "+1", "net_spin_moment_mu_B": 0, "Fermi levels at which our DFT code's HSE06 has it lowest of the charges that stayed at the defect, in eV over the valence edge of Si where that layer comes nearest, in a gap of 1.13 eV": [0.0, 0.33], "place": "0.8 Å into the Si from interface 2", "new_bonds_angstrom": {"Si7–O259": 1.59, "Si17–O259": 1.68}, "broken_bonds_angstrom": {"Si7–Si17": 3.06}, "atoms_with_a_hole": [{"atom": "O259", "which": "added", "place": "0.8 Å into the Si from interface 2", "bonds_angstrom": {"Si7": 1.595, "Si17": 1.684}, "bond_angles_degrees": [138], "iao_charge": -0.85, "O 1s shift, eV": {"HSE06": -0.59}}, {"atom": "Si7", "which": "bonded to the added O", "place": "0.7 Å into the Si from interface 2", "bonds_angstrom": {"O259": 1.595, "Si16": 2.286, "Si8": 2.4}, "bond_angles_degrees": [106, 115, 131], "iao_charge": 0.75}, {"atom": "O134", "which": "3.1 Å from the defect's centre", "place": "1.0 Å into the Si from interface 2", "bonds_angstrom": {"Si8": 1.586, "Si19": 1.647}, "bond_angles_degrees": [168], "iao_charge": -0.91, "O 1s shift, eV": {"HSE06": -0.85, "r²SCAN": -0.85, "PBEsol": -0.9}, "parts_of_PBEsol's_shift_eV": {"initial_state": 0.5, "final_state": -1.4}, "change_eV": {"HSE06": 0.63, "r²SCAN": 0.61, "PBEsol": 0.54}, "parts_of_PBEsol's_change_eV": {"initial_state": 0.63, "final_state": -0.09}}], "near_atoms_angstrom": {"Si7": [0.54, -0.58, -0.07], "O259": [-0.54, 0.58, 0.07], "Si17": [-1.06, 1.68, 1.23], "Si16": [0.16, -2.4, 1.27], "Si8": [2.59, 0.48, -0.73], "O134": [2.54, 1.75, 0.23], "Si28": [0.7, 2.16, 2.71], "Si27": [2.03, -1.57, 2.51], "O205": [0.58, 2.34, -2.71], "O235": [2.7, 0.88, -2.28], "O191": [0.69, -0.11, -3.58], "O209": [1.32, -2.39, -2.44], "O135": [3.85, -0.39, -0.27], "Si23": [-2.94, 0.84, 2.43], "Si4": [-1.83, 3.47, -0.05], "O217": [-0.86, 3.94, -1.3], "Si6": [0.41, -4.28, -0.08], "Si20": [3.98, -1.24, 1.17], "O257": [-3.29, 2.88, -0.55]}, "PBEsol's initial-state changes of the near atoms' lines, with no hole, eV": {"Si7 2p": 2.04, "Si17 2p": 0.97, "Si16 2p": 0.56, "Si8 2p": 0.66, "O134 1s": 0.63, "Si28 2p": 0.28, "Si27 2p": 0.7, "O205 1s": 0.36, "O235 1s": 0.68, "O191 1s": 0.49, "O209 1s": 0.58, "O135 1s": 0.64, "Si23 2p": 0.18, "Si4 2p": 0.17, "O217 1s": 0.32, "Si6 2p": 0.37, "Si20 2p": 0.45, "O257 1s": 0.27}}, {"charge": "0", "net_spin_moment_mu_B": 1, "hirshfeld_spins_in_dft's_HSE06": {"Si7": 0.57}, "Fermi levels at which our DFT code's HSE06 has it lowest of the charges that stayed at the defect, in eV over the valence edge of Si where that layer comes nearest, in a gap of 1.13 eV": [0.33, 1.13], "place": "0.6 Å into the Si from interface 2", "new_bonds_angstrom": {"Si7–O259": 1.64, "Si17–O259": 1.65}, "broken_bonds_angstrom": {"Si7–Si17": 3.05}, "atoms_with_a_hole": [{"atom": "O259", "which": "added", "place": "0.7 Å into the Si from interface 2", "bonds_angstrom": {"Si7": 1.635, "Si17": 1.65}, "bond_angles_degrees": [136], "iao_charge": -0.88, "O 1s shift, eV": {"HSE06": -1.62, "r²SCAN": -1.62, "PBEsol": -1.58}, "parts_of_PBEsol's_shift_eV": {"initial_state": 0.03, "final_state": -1.61}}, {"atom": "Si7", "which": "bonded to the added O", "place": "0.4 Å into the Si from interface 2", "bonds_angstrom": {"O259": 1.635, "Si16": 2.335, "Si8": 2.386}, "bond_angles_degrees": [110, 111, 116], "iao_charge": 0.42}, {"atom": "O134", "which": "3.5 Å from the defect's centre", "place": "1.0 Å into the Si from interface 2", "bonds_angstrom": {"Si8": 1.603, "Si19": 1.634}, "bond_angles_degrees": [158], "iao_charge": -0.9, "O 1s shift, eV": {"HSE06": -1.51, "r²SCAN": -1.49, "PBEsol": -1.47}, "parts_of_PBEsol's_shift_eV": {"initial_state": -0.12, "final_state": -1.35}, "change_eV": {"HSE06": -0.03, "r²SCAN": -0.03, "PBEsol": -0.03}, "parts_of_PBEsol's_change_eV": {"initial_state": 0.02, "final_state": -0.05}}], "near_atoms_angstrom": {"O259": [-0.55, 0.58, 0.16], "Si7": [0.55, -0.58, -0.16], "Si17": [-0.85, 1.61, 1.42], "Si16": [0.44, -2.29, 1.42], "Si8": [2.69, 0.42, -0.49], "O134": [2.98, 1.72, 0.4], "O205": [0.81, 2.26, -2.51], "O191": [0.97, -0.18, -3.47], "Si28": [0.97, 2.03, 2.86], "O235": [2.93, 0.81, -2.05], "Si4": [-1.59, 3.43, 0.17], "Si160": [1.8, 1.17, -3.15], "O209": [1.69, -2.52, -2.36], "Si23": [-2.7, 0.79, 2.65], "O135": [3.86, -0.6, -0.07], "Si27": [2.26, -1.7, 2.77], "O217": [-0.62, 3.87, -1.09], "O257": [-3.04, 2.86, -0.33], "Si6": [0.66, -4.23, 0.14]}, "PBEsol's initial-state changes of the near atoms' lines, with no hole, eV": {"Si7 2p": 0.53, "Si17 2p": 0.43, "Si16 2p": -0.1, "Si8 2p": -0.05, "O134 1s": 0.02, "O205 1s": 0.0, "O191 1s": 0.04, "Si28 2p": -0.01, "O235 1s": -0.01, "Si4 2p": -0.18, "Si160 2p": 0.02, "O209 1s": 0.05, "Si23 2p": -0.15, "O135 1s": 0.06, "Si27 2p": 0.05, "O217 1s": 0.0, "O257 1s": -0.03, "Si6 2p": -0.03}}], "agreement_of_the_functionals_on_the_changes": {"margin": 0.1, "all methods": {"on_each_atom's_sign": {"agree": 1, "disagree": 0, "too_close_to_tell": 1}, "on_each_pair's_order": {"agree": 1, "disagree": 0}}, "r²SCAN against HSE06": {"on_each_atom's_sign": {"agree": 1, "disagree": 0, "too_close_to_tell": 1}, "on_each_pair's_order": {"agree": 1, "disagree": 0}, "mean_difference": -0.01, "mean_absolute_difference_as_percent_of_the_mean_size": 3.0, "mean_absolute_difference_in_changes_between_atoms_as_percent_of_their_mean_size": 3.0}, "PBEsol against HSE06": {"on_each_atom's_sign": {"agree": 1, "disagree": 0, "too_close_to_tell": 1}, "on_each_pair's_order": {"agree": 1, "disagree": 0}, "mean_difference": -0.045, "mean_absolute_difference_as_percent_of_the_mean_size": 13.6, "mean_absolute_difference_in_changes_between_atoms_as_percent_of_their_mean_size": 13.6}}, "median minutes for one hole on 32 CPUs, with each functional starting from the last one's orbitals": {"PBEsol": 4.8, "r²SCAN": 6.2, "HSE06": 21.9}, "run_times": ["single points of the ground state in VASP, in PBEsol, then r²SCAN, then HSE06, 3 runs (258 atoms): 2,171 to 4,080 s each on 32 vCPUs (AMD EPYC, Intel Xeon).", "single points with a core hole in VASP, in PBEsol, then r²SCAN, then HSE06, 13 runs (258 atoms): 1,548 to 3,761 s each on 32 vCPUs (AMD EPYC, Intel Xeon).", "single points with a core hole in VASP, in PBEsol, then r²SCAN, 2 runs (258 atoms): 1,444 to 1,906 s each on 32 vCPUs (AMD EPYC).", "single points with a core hole and no empty bands in VASP, from PBEsol's ground state, in PBEsol, then r²SCAN (258 atoms): 676 s on 32 vCPUs (AMD EPYC)."]}